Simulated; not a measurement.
{"formula": "Ba2W3O10", "space_group": "C2/m", "property": "relaxed structure and formation energy", "method": {"name": "r²SCAN+U (U = 3 eV on W)", "program": "dft", "known_error": "On oxides and halides with a U in our tests, it missed measured formation enthalpies by 0.03 eV per atom and volumes by 1% on average. Its competing phases and elements may have used any of our builds. Put on one zero, their energies agreed within 0.13 meV per atom in nine of ten, but about one magnetic run in fifty ended in another state."}, "notes": ["The values with spin–orbit coupling rest on a further run, with no atom moved and the spins started along c. All the others leave it out.", "The hull is built from a list of measured and predicted phases of these elements, in the same method. Most of those were relaxed by a learned potential and then loosely by DFT, which in a few left the potential's cell as it was.", "The energies of the metals with a U, and of O₂, F₂ and Cl₂, each have a shift that is fitted to measured formation enthalpies.", "A label such as Ba1 counts that element's sites, in the structure's order.", "The formation energy is relative to bcc Ba, W's fitted energy and O₂'s fitted energy.", "Our list of phases has no other structure of this formula, so none was compared.", "The formation energy isn't corrected for spin–orbit coupling.", "The gap in r²SCAN+U may be too narrow, but a U on Mo or W can also open a gap in a crystal that is really a metal.", "The magnetic orders were compared without spin–orbit coupling, which is strong on W, and can change which is lowest.", "r²SCAN+U can choose the wrong magnetic order, or give one to a crystal that really has none.", "A U can give moments to a compound with one d electron that really has none, as it does the metal SrVO₃, and VO₂, whose ions really pair."], "caution": "Some of these results are doubtful; see the notes after them.", "values": {"formation_energy_eV_per_atom": -2.606, "energy_above_hull_meV_per_atom": 41, "band_gap_eV": 1.22, "gap_is_direct": false, "least_direct_gap_eV": 1.23, "density_g_per_cm3": 8.01, "volume_Å3_per_atom": 13.64, "magnetic_order": "antiferromagnetic", "kind_of_order_is_decided_in_this_method": true, "net_moment_μB_per_formula_unit": 0.0, "band_gap_with_spin_orbit_eV": 1.19, "dimensions_of_bonding": 3, "is_polar": false, "nearest_neighbours_Å": {"W–O": 1.79, "Ba–O": 2.66}, "neighbours": {"Ba1": "12 O at 2.76 to 3.09 Å [distorted BaO₁₂ cuboctahedron]", "Ba2": "13 O at 2.66 to 3.23 Å", "W1 and W2": "6 O at 1.79 to 2.12 Å [WO₆ octahedron, uneven bonds, angles 80 to 100°]", "W3": "6 O at 1.80 to 2.03 Å [WO₆ octahedron, uneven bonds, angles 75 to 102°]", "O1": "2 W at 2.00 Å (180° apart) and 4 Ba (2 at 3.09 and 2 at 3.23 Å)", "O2": "2 W at 2.03 Å (105° apart) and 2 Ba at 2.76 Å", "O3": "2 W at 1.97 Å (100° apart) and 2 Ba at 2.86 and 3.19 Å", "O4": "1 W at 1.79 Å and 4 Ba (1 at 2.97, 1 at 3.00 and 2 at 3.13 Å)", "O5": "2 W at 1.97 and 1.99 Å (178° apart) and 3 Ba (2 at 3.09 and 1 at 3.17 Å)", "O6": "3 W (1 at 1.95 and 2 at 2.12 Å)", "O7": "2 W at 1.88 and 2.05 Å (141° apart) and 2 Ba at 2.89 and 2.90 Å", "O8": "1 W at 1.80 Å and 3 Ba (1 at 2.66, 1 at 2.78 and 1 at 2.94 Å)"}, "shortest_distances_of_other_pairs_Å": {"W–W": 3.03, "Ba–W": 3.56}, "lowest_mixture_of_other_formulas": [{"formula": "BaWO4", "space_group": "I4_1/a", "share_of_atoms": 0.8, "formation_energy_eV_per_atom": -2.812, "structure_is_from": "the Materials Project"}, {"formula": "WO2", "space_group": "P4_2/mnm", "share_of_atoms": 0.2, "formation_energy_eV_per_atom": -1.988, "structure_is_from": "the Materials Project"}], "energy_above_that_mixture_meV_per_atom": 41}, "structure": {"cell": {"a": 18.548, "b": 6.134, "c": 7.816, "beta": 113.06}, "sites": [["Ba", "4i", 0.1084, 0, 0.7188], ["Ba", "4i", 0.2092, 0, 0.3151], ["W", "4g", 0, 0.247, 0], ["W", "4i", 0.3153, 0, 0.9794], ["W", "4i", 0.4187, 0, 0.5289], ["O", "4e", 0.25, 0.25, 0], ["O", "4h", 0, 0.2979, 0.5], ["O", "4i", 0.0227, 0, 0.1751], ["O", "4i", 0.2703, 0, 0.7314], ["O", "4i", 0.3684, 0, 0.2528], ["O", "4i", 0.473, 0, 0.7996], ["O", "8j", 0.1039, 0.2701, 0.0191], ["O", "8j", 0.143, 0.2722, 0.4763]], "relaxed_in": "r²SCAN+U (U = 3 eV on W)", "before_relaxation": {"source": "a calculated one from the Alexandria database", "space_group": "C2/m", "cell": {"a": 18.875, "b": 6.299, "c": 7.866, "beta": 113.09}, "sites": [["Ba", "4i", 0.1102, 0, 0.7175], ["Ba", "4i", 0.2098, 0, 0.3179], ["W", "4g", 0, 0.2439, 0], ["W", "4i", 0.3166, 0, 0.977], ["W", "4i", 0.4191, 0, 0.5273], ["O", "4e", 0.25, 0.25, 0], ["O", "4h", 0, 0.2992, 0.5], ["O", "4i", 0.0217, 0, 0.1779], ["O", "4i", 0.268, 0, 0.7249], ["O", "4i", 0.3685, 0, 0.2542], ["O", "4i", 0.4744, 0, 0.8082], ["O", "8j", 0.1052, 0.2641, 0.02], ["O", "8j", 0.1418, 0.2737, 0.4705]]}}, "notes_on_the_results": {"notes": ["DFT reaches this structure both by itself and after a learned potential has taken the relaxation's first steps. No distortion of lower symmetry was looked for, except any that an order of spins or orbitals brings, so the crystal may be unstable against one.", "Through its 12 O, Ba1 shares faces with 4 Ba and 5 W, edges with 1 Ba and 2 W, and corners with 5 Ba and 2 W. Through its 13 O, Ba2 shares faces with 6 Ba and 4 W, edges with 2 W, and corners with 5 Ba and 3 W. Through its 6 O, W1 shares edges with 4 Ba and 2 W, and corners with 4 W (W–O–W 132 to 141°). Through its 6 O, W2 shares faces with 6 Ba, and corners with 1 Ba and 5 W (W–O–W 141 to 180°). Through its 6 O, W3 shares faces with 3 Ba, an edge with 1 W, and corners with 4 Ba and 3 W (W–O–W 132 to 178°).", "Occupations of the d shells' natural orbitals, out of 1 for each spin, with U = 3 eV on W: W1, majority 0.96, 0.38, 0.35, 0.34, 0.30 and minority 0.37, 0.34, 0.30, 0.27, 0.18; W2, majority 0.93, 0.38, 0.33 × 2, 0.32 and minority 0.37, 0.32, 0.30 × 2, 0.26; W3, 0.40, 0.38, 0.36, 0.33, 0.32 in both spins.", "The electrons with a U may settle in several states, and this is the lowest that a search found in this cell.", "The band gap is indirect, from the zone-boundary point k = (0.5, 0.5, 0) to a point near k = (0.04, 0.41, 0). At their nearest, the two edges' k-points lie 0.22 Å⁻¹ apart. The least direct gap lies at a point near k = (0.01, 0.46, 0.01). Here k is in the reciprocal axes of the conventional cell.", "A U works against bonds between atoms of Mo or W, and favours moments in their place. In our tests the U stretched the Mo–Mo pairs of four halides 0.6 to 0.7 Å beyond their measured lengths, which r²SCAN alone missed by 0.2 to 0.3. It stretched two other crystals' by 0.2, and left several as they were. In this crystal, atoms of Mo or W have moments, and their polyhedra share edges or faces. Not all such neighbours really bond. But if these do, their moments, their couplings and the gap may be false, and a form with shorter bonds may be more stable. An oxide may also seem much more stable than it is: of 36 with such moments, the U lowered the energy above the hull in 28, and by over 100 meV per atom in 11."]}, "run_times": {"relaxation_and_ground_state": ["The learned potential PET-MAD, first guess at the structure, which DFT may not use (30 atoms): 25 s on 4 vCPUs (AMD EPYC).", "r²SCAN+U single point, 70 runs: from 6 s (30 atoms, 60 k-points, light settings) to 2.8 min (60 atoms, 60 k-points, spin-polarised) on 16 vCPUs (AMD EPYC), summing to 32 min.", "r²SCAN+U search for the lowest filling of the orbitals, 6 runs (30 atoms, spin-polarised, light settings): from 38 s (8 k-points) to 7.6 min (9 k-points) on 4 vCPUs (AMD EPYC), summing to 26 min.", "r²SCAN+U relaxation, 21 runs: from 18 s (30 atoms, 24 k-points, spin-polarised, 7 steps) to 2.3 min (60 atoms, 3×3×3 k-mesh, spin-polarised, 12 steps) on 16 vCPUs (AMD EPYC), summing to 19 min.", "r²SCAN+U single point, 4 runs (30 atoms, spin-polarised): from 30 s (18 k-points, light settings) to 2.8 min (96 k-points) on 16 vCPUs (AMD EPYC), summing to 7.1 min.", "r²SCAN+U relaxation, 3 runs (30 atoms, spin-polarised): from 3.4 min (24 k-points, 7 steps) to 12 min (120 k-points, 10 steps) on 16 vCPUs (AMD EPYC), summing to 22 min.", "r²SCAN+U single point with band energies, 4 runs (30 atoms, spin-polarised): from 25 s (16 k-points, bands at 15 k-points) to 2.5 min (96 k-points, bands at 145 k-points) on 16 vCPUs (AMD EPYC), summing to 5.5 min.", "r²SCAN+U+SOC single point with band energies (30 atoms, 16 k-points, bands at 15 k-points): 4.7 min on 16 vCPUs (AMD EPYC).", "Together these used 26 vCPU-hours."]}}